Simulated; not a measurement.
{"formula": "Ba2BiIrO6", "space_group": "Fm-3m", "property": "quasiparticle band gap", "method": {"name": "G₀W₀ from r²SCAN+U, without phonons or spin–orbit coupling", "program": "VASP 6.6.1", "known_error": "We have no test of this start against measurement, and in our tests on 16 magnetic insulators of 3d metals, G₀W₀ from r²SCAN missed the measured gap, mostly an optical one, by 0.35 eV on average and by 1.1 at worst, and was usually too narrow, but in one more, which r²SCAN leaves nearly without a gap, it was 2.3 eV too narrow."}, "notes": ["The remaining notes are on the crystal's structure and ground state.", "Without a U, r²SCAN can turn an insulating oxide or halide with moments into a metal.", "The magnetic orders were compared without spin–orbit coupling, which is strong on Ir, and can change which is lowest.", "r²SCAN can give a metal moments that are too large, or that the real one lacks, and can choose the wrong order."], "caution": "The crystal's structure or ground state is in some doubt; see the notes after the results.", "values": {"band_gap_eV": null}, "structure": {"cell": {"a": 8.498}, "sites": [["Ba", "8c", 0.25, 0.25, 0.25], ["Bi", "4a", 0, 0, 0], ["Ir", "4b", 0.5, 0.5, 0.5], ["O", "24e", 0.2683, 0, 0]], "relaxed_in": "r²SCAN", "starting_structure": "a calculated one from the Materials Project"}, "ground_state": {"method": "r²SCAN", "program": "our DFT code", "energy_above_hull_meV_per_atom": 26, "band_gap_eV": 0.0, "band_gap_with_spin_orbit_eV": 0.0, "magnetic_order": "ferromagnetic"}, "notes_on_the_results": {"notes": ["G₀W₀ gives no result, since VASP's run in r²SCAN+U ended with no gap, and so would screen the crystal as a metal.", "The remaining notes are on the crystal's structure and ground state.", "Another structure of this formula, one from the Materials Project in space group P-1, lies 5 meV per atom below the crystal.", "The Ir ions lie on a symmetry axis and, by a rough count from the net moment, may have their d level partly filled. Uniform strains that split it led to no clearly lower state, but no run started from a Jahn–Teller distortion that alternates from ion to ion. So r²SCAN could have missed a gap that needs such a distortion, or an order of the orbitals or charges.", "Spin–orbit coupling takes the ground state's density of states at the Fermi level from 0.41 to 0.18 per eV per atom."]}, "run_times": {"this_property": ["VASP, ground state for G₀W₀, unfinished (10 atoms, 4 k-points): 48 s on 16 vCPUs (AMD EPYC)."]}}